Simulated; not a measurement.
{"formula": "PdBiSb", "space_group": "P2_13", "property": "Bader charges", "method": {"name": "r²SCAN, with Bader's analysis of the density", "program": "our DFT code", "known_error": "In our tests on over 100 crystals, our DFT code's and VASP's mean charges of an element differed by 0.01 e in the median, and by about 0.3 e at most, in perchlorates, where our DFT code's match a calculation with all the electrons."}, "notes": ["A Bader charge is not an oxidation state: in a salt it's usually smaller, and in an alloy it also counts how the atoms share the space.", "Our own script averages the atoms' charges, and gives any maximum of the density on a bond between two like atoms of a non-metal or metalloid to those atoms.", "Electrons between the atoms, as in an electride, count as an atom's unless the density has a maximum there.", "The values leave out spin–orbit coupling."], "caution": "The crystal's structure or ground state is in some doubt; see the notes after the results.", "structure": {"cell": {"a": 6.653}, "sites": [["Pd", "4a", 0.2589, 0.2589, 0.2589], ["Bi", "4a", 0.6205, 0.6205, 0.6205], ["Sb", "4a", 0.8771, 0.8771, 0.8771]], "relaxed_in": "r²SCAN", "starting_structure": "a calculated one from the Open Quantum Materials Database"}, "values": {"mean_charges_e": {"Pd": -0.53, "Bi": 0.35, "Sb": 0.18}, "mean_basin_volumes_Å3": {"Pd": 20.5, "Bi": 27.0, "Sb": 26.1}}, "ground_state": {"method": "r²SCAN", "program": "our DFT code", "energy_above_hull_meV_per_atom": 25, "magnetic_order": "none"}, "notes_on_the_results": {"notes": ["The remaining notes are on the crystal's structure and ground state.", "Learned potentials relaxed some other structures of this formula and put them higher, and DFT didn't calculate them, so one may still be lower."]}, "run_times": {"this_property": ["Our DFT code, r²SCAN single point with Bader charges (12 atoms, 432 k-points): 70 s on 4 vCPUs (Intel Xeon)."]}}